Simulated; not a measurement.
{"material": "amorphous Hf₅₀Ta₅₀ oxide", "family": "amorphous high-κ oxides", "design": {"base": "Hf", "second": "Ta", "second_percent": 50, "third": null, "third_percent": 0, "fourth": null, "fourth_percent": 0, "nitrogen": 0}, "nominal_atomic_percent": {"Hf": 15.38, "O": 69.23, "Ta": 15.38}, "method": "One cell of this glass, which learned potentials quenched from the melt and DFT then relaxed. One cell's values scatter about the glass's. Springs kept the hot anions from pairing. So fast a quench leaves more disorder than a real glass has, and the composition may really crystallise or unmix. VASP then calculated the cells in r²SCAN+rVV10 at one k-point, without spin. A cell counts as relaxed if no force is over 0.15 eV/Å. A learned potential proposes how the ions follow a strain or a field, and directions in which it slides are pinned. That can leave one cell's modulus a fifth too high. The moduli are Voigt's averages, an upper bound. Neighbours are counted within 1.32 times the cation's usual distance to its three nearest anions, and their means are over the cations. The mean bond length averages each kind of bond's median. The formation energy is from the elements' crystals and molecules, whose runs had their own cutoff and k-meshes, with no correction. The electrons' responses are plain r²SCAN's. The spectrum is of independent electrons on a finer mesh, with the empty bands raised by HSE06's shift. Tauc's line is fitted where α is 30,000 to 200,000 per cm, and no gap is given where it ends well below the cells' lowest transitions. The index is at 633 nm, from ε∞ in a finite field, with that spectrum's dispersion.", "check_against_measurements": {"summary": "Against measurements on dense films and bulk glasses of oxides and oxynitrides, this method's mean error, and its root-mean-square error in a change, were: density 1% low and 5% (45 cases); Young's modulus 18% low and 21% (29 cases); index 1% high and 3% (34 cases); dielectric constant κ 3% low and 37% (76 cases); Tauc gap 13% low and 23% (31 cases, and 1 with no value). Over amorphous materials of all sorts, they were 1% high and 2% for 50 bond lengths, and 1% high and 13% for 53 coordination numbers. No formation energy or thermal conductivity was compared.", "properties": {"density": {"bar": "met", "least_change_taken_as_resolved": "12%"}, "Young's modulus": {"bar": "missed, with an error in a change of 21% (23% among films), against a bar of 11% and 64% for predicting no change", "least_change_taken_as_resolved": "26%"}, "refractive index": {"bar": "missed, with an error in a change of 4.1% among films, against a bar of 3.5% and 19% for predicting no change", "least_change_taken_as_resolved": "7%"}, "dielectric constant κ": {"bar": "missed, with an error in a change of 37% (45% among films), against a bar of 15% and 90% for predicting no change", "least_change_taken_as_resolved": "57%"}, "Tauc gap": {"bar": "missed, with an error in a change of 23%, against a bar of 9% and 39% for predicting no change", "least_change_taken_as_resolved": "26%"}, "mean bond length": {"bar": "missed, with an error in a change of 2.7% among films, against a bar of 2% and 22% for predicting no change", "least_change_taken_as_resolved": "4%"}, "mean coordination number": {"bar": "missed, with an error in a change of 13% (15% among films), against a bar of 10% and 69% for predicting no change", "least_change_taken_as_resolved": "17%"}}}, "atoms_in_the_cell": {"Hf": 16, "O": 72, "Ta": 16}, "density_g_per_cm3": 8.875, "youngs_modulus_gpa": 141.223, "mean_coordination": 6.344, "mean_bond_length_angstrom": 2.064, "formation_energy_ev_per_atom": -3.369, "static_dielectric_constant": 19.503, "refractive_index": 2.154, "tauc_gap_ev": 4.747, "bulk_modulus_gpa": 129.565, "shear_modulus_gpa": 53.561, "electronic_dielectric_constant": 4.47, "hse06_gap_between_levels_at_gamma_ev": 4.572, "failures": [], "structure_from_the_learned_potential": {"cubic_cell_side_angstrom": 10.927, "positions_angstrom": {"Hf": [[4.031, 1.337, 5.612], [2.152, 6.288, 7.668], [5.079, 3.929, 8.157], [1.101, 2.862, 5.648], [10.668, 1.534, 10.719], [7.976, 4.369, 9.729], [5.571, 9.424, 4.625], [9.955, 0.704, 7.215], [2.78, 9.354, 6.809], [7.97, 5.383, 6.516], [0.065, 4.003, 8.551], [5.531, 6.32, 0.097], [6.31, 0.583, 7.637], [0.551, 9.276, 1.311], [7.134, 2.255, 5.081], [3.829, 8.992, 10.182]], "O": [[0.802, 6.502, 4.211], [5.561, 2.386, 6.809], [5.746, 4.608, 9.958], [6.941, 9.682, 7.919], [2.616, 6.445, 2.102], [8.695, 7.434, 7.334], [8.519, 8.591, 9.909], [7.507, 6.431, 9.906], [9.654, 6.787, 2.481], [3.111, 10.868, 9.971], [9.465, 3.946, 2.838], [1.37, 2.315, 1.048], [2.847, 7.279, 5.933], [4.941, 10.128, 2.807], [4.466, 1.775, 1.035], [8.305, 3.721, 5.497], [9.35, 9.156, 1.452], [5.505, 7.906, 9.526], [9.456, 1.26, 1.397], [1.1, 9.261, 5.489], [1.234, 5.573, 9.464], [0.545, 10.67, 0.063], [1.602, 10.857, 7.628], [1.189, 2.29, 9.278], [9.757, 0.788, 9.115], [6.368, 6.601, 7.29], [2.702, 2.285, 6.754], [0.717, 5.1, 1.292], [7.254, 3.043, 0.528], [7.484, 5.776, 3.274], [8.61, 5.36, 0.64], [4.182, 0.159, 7.492], [9.149, 6.508, 5.135], [10.824, 10.589, 2.96], [2.906, 8.2, 8.5], [9.762, 9.693, 6.93], [3.758, 5.52, 4.441], [4.051, 5.474, 7.3], [8.042, 1.201, 6.77], [4.708, 8.124, 0.988], [2.328, 0.093, 2.348], [0.339, 0.909, 5.324], [3.326, 10.39, 5.01], [8.35, 0.996, 4.011], [1.307, 4.595, 6.956], [10.579, 2.678, 7.043], [6.761, 3.133, 3.157], [6.706, 7.704, 4.925], [7.175, 7.655, 1.402], [3.438, 3.659, 2.631], [1.744, 8.803, 3.062], [7.173, 0.26, 1.435], [9.315, 5.033, 8.167], [4.394, 7.816, 4.038], [5.998, 5.122, 5.284], [5.612, 5.121, 1.809], [3.962, 2.574, 9.059], [7.088, 4.058, 7.94], [9.492, 8.826, 4.376], [5.933, 0.31, 5.456], [5.47, 10.34, 10.869], [2.159, 8.331, 0.274], [7.322, 9.414, 3.207], [0.809, 3.918, 4.027], [4.831, 8.651, 6.41], [2.409, 1.704, 4.158], [6.487, 1.467, 9.431], [4.954, 2.656, 4.464], [10.852, 7.432, 0.257], [9.751, 3.355, 10.073], [3.551, 6.14, 10.538], [0.531, 7.31, 7.184]], "Ta": [[10.899, 5.234, 2.986], [7.803, 4.354, 2.144], [8.911, 10.895, 2.597], [7.24, 7.962, 8.505], [6.031, 9.406, 1.535], [2.526, 7.234, 3.769], [4.94, 4.341, 3.498], [4.92, 6.696, 5.817], [1.798, 6.4, 0.267], [2.791, 1.906, 2.058], [8.238, 7.568, 3.65], [8.903, 7.411, 0.395], [10.154, 8.109, 6.113], [1.436, 10.692, 4.161], [2.669, 1.199, 8.677], [6.165, 1.455, 0.321]]}}, "structure_relaxed_by_dft": {"cubic_cell_side_angstrom": 10.89, "positions_angstrom": {"Hf": [[4.033, 1.402, 5.59], [2.124, 6.255, 7.693], [5.069, 3.908, 8.123], [1.105, 2.88, 5.61], [10.647, 1.504, 10.695], [7.955, 4.311, 9.706], [5.487, 9.438, 4.58], [9.988, 0.631, 7.163], [2.816, 9.345, 6.815], [7.942, 5.301, 6.527], [0.062, 3.938, 8.515], [5.503, 6.25, 0.144], [6.326, 0.586, 7.598], [0.512, 9.166, 1.255], [7.139, 2.229, 5.051], [3.788, 8.943, 10.187]], "O": [[0.533, 6.695, 4.519], [5.552, 2.388, 6.763], [5.733, 4.585, 9.914], [6.904, 9.632, 7.861], [1.902, 6.43, 2.397], [8.69, 7.399, 7.328], [8.386, 8.606, 9.904], [7.511, 6.389, 9.851], [9.648, 6.76, 2.462], [3.071, 10.807, 9.934], [9.625, 3.987, 2.826], [1.4, 2.335, 1.012], [2.845, 7.231, 6.01], [4.93, 10.168, 2.751], [4.505, 1.841, 1.025], [8.333, 3.687, 5.476], [9.286, 9.099, 1.432], [5.456, 7.82, 9.51], [9.434, 1.271, 1.409], [1.334, 9.086, 5.287], [1.235, 5.512, 9.43], [0.588, 10.614, 0.089], [1.574, 10.816, 7.558], [1.197, 2.271, 9.252], [9.789, 0.706, 9.072], [6.347, 6.563, 7.222], [2.679, 2.3, 6.746], [0.597, 4.924, 1.145], [7.294, 3.014, 0.532], [7.475, 5.67, 3.257], [8.587, 5.316, 0.627], [4.168, 0.175, 7.464], [8.946, 6.485, 5.112], [10.813, 10.559, 2.914], [2.911, 8.174, 8.503], [9.841, 9.617, 6.696], [3.815, 5.656, 4.351], [4.031, 5.465, 7.319], [8.054, 1.168, 6.743], [4.684, 8.073, 1.012], [2.45, 0.214, 2.354], [0.396, 0.889, 5.262], [3.368, 10.44, 5.002], [8.347, 0.954, 4.013], [1.289, 4.587, 6.927], [10.563, 2.624, 7.011], [6.817, 3.082, 3.14], [6.495, 7.611, 4.758], [7.142, 7.589, 1.45], [3.449, 3.783, 2.624], [1.744, 8.905, 2.931], [7.19, 0.225, 1.392], [9.292, 4.991, 8.144], [4.13, 7.997, 4.047], [5.956, 5.019, 5.306], [5.644, 5.068, 1.786], [3.953, 2.558, 9.036], [7.07, 4.001, 7.915], [9.423, 8.747, 4.286], [5.925, 0.33, 5.435], [5.447, 10.306, 10.805], [2.137, 8.207, 0.289], [7.264, 9.388, 3.198], [0.953, 4.111, 4.079], [4.823, 8.628, 6.404], [2.417, 1.804, 4.142], [6.504, 1.509, 9.37], [4.958, 2.647, 4.378], [10.756, 7.361, 0.168], [9.715, 3.291, 10.03], [3.501, 5.932, 10.821], [0.553, 7.351, 7.224]], "Ta": [[0.138, 5.368, 2.966], [7.939, 4.259, 2.155], [8.907, 10.822, 2.59], [7.194, 7.916, 8.467], [6.013, 9.377, 1.514], [2.279, 7.453, 4.027], [5.018, 4.384, 3.501], [4.88, 6.679, 5.787], [1.692, 6.261, 0.304], [2.841, 2.044, 2.041], [8.141, 7.515, 3.586], [8.83, 7.354, 0.362], [10.132, 7.932, 6.013], [1.52, 10.724, 4.049], [2.67, 1.189, 8.639], [6.183, 1.447, 0.303]]}}, "run_times": ["melt and quench on the learned potential PET-MAD-S 1.6, 6 runs (104 atoms): 3,476 to 8,407 s each on 4 vCPUs (AMD EPYC, Intel Xeon).", "r²SCAN+rVV10 relaxation in VASP, 6 runs (104 atoms): 441 to 1,203 s each on 16 vCPUs (AMD EPYC, Intel Xeon).", "r²SCAN response to a field in VASP, 4 runs (104 atoms): 1,028 to 2,195 s each on 16 vCPUs (AMD EPYC, Intel Xeon).", "r²SCAN+rVV10 force constants in VASP, 4 runs (104 atoms): 610 to 829 s each on 16 vCPUs (AMD EPYC, Intel Xeon).", "r²SCAN+rVV10 elastic constants in VASP, 6 runs (104 atoms): 744 to 1,402 s each on 16 vCPUs (AMD EPYC, Intel Xeon).", "HSE06 levels in VASP, 4 runs (104 atoms): 183 to 385 s each on 16 vCPUs (AMD EPYC, Intel Xeon).", "r²SCAN optical spectrum in VASP, 4 runs (104 atoms): 587 to 793 s each on 16 vCPUs (AMD EPYC, Intel Xeon)."]}